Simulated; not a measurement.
{"formula": "CaNiO3", "space_group": "P6_3mc", "property": "Pockels effect", "method": {"name": "r²SCAN perturbation theory for χ⁽²⁾ and the Raman tensors, and r²SCAN+U (U = 2.4 eV on Ni) for the Born charges and the vibrations at Γ, in a clamped cell at 0 K and at low optical frequency", "program": "The DFT code, with our own scripts for combining those by Veithen, Gonze and Ghosez's formula", "known_error": "In our tests of χ⁽²⁾, from which the electrons' part follows, on 17 crystals with gaps over 1.5 eV in r²SCAN, a main entry was typically 15% from the one measured with infrared light and at worst 3 times it, in NaNO₂, and small entries were far rougher."}, "notes": ["The electrons' response keeps r²SCAN's own gap, which is about 1.7 eV on its k-mesh, though a mesh can miss the band edges. The electrons' part of r doesn't rest on the vibrations, and is given for its own best directions.", "The remaining notes are on the crystal's structure and ground state.", "In a compound of low-spin Fe, Co or Ni without moments, the gap in r²SCAN+U can be too wide as well as too narrow."], "caution": "The crystal's structure or ground state is in some doubt; see the notes after the results.", "values": {"largest_r_pm_per_V": null, "largest_n3r_pm_per_V": null, "largest_n3r_over_the_permittivity_along_the_field_pm_per_V": null, "largest_electrons_part_pm_per_V": 0.87, "refractive_indices_for_light_polarised": {"across c": 2.194, "along c": 2.868}}, "structure": {"cell": {"a": 5.205, "c": 4.783}, "sites": [["Ca", "2b", "1/3", "2/3", 0], ["Ni", "2a", 0, 0, 0.1343], ["O", "6c", 0.1569, 0.8431, 0.3804]], "relaxed_in": "r²SCAN+U (U = 2.4 eV on Ni)", "starting_structure": "a calculated one from the Materials Project"}, "ground_state": {"method": "r²SCAN+U", "program": "dft", "energy_above_hull_meV_per_atom": 66, "magnetic_order": "none"}, "notes_on_the_results": {"notes": ["No r is given. A vibration at Γ is imaginary, at 156i cm⁻¹, so in r²SCAN+U the crystal would distort, unless zero-point motion or heat holds it. The ions' response is given only at a minimum. That vibration's kinetic energy is 100% O. Moving the atoms along the vibration at 156i cm⁻¹ would lower the space group to P6_3.", "The third order and the refractive indices are calculated without the U, so their gap is usually narrower than the ground state's, and the electrons' response may be too large. With the U the electrons' mean linear susceptibility is 4.83, against 4.95 without it, which by Miller's rule would multiply χ⁽²⁾ by about 0.93. The tests that give the known error had no crystal that needs a U.", "The remaining notes are on the crystal's structure and ground state.", "The crystal's relaxation moved far from the starting structure.", "Another structure of this formula, one from our own calculations in space group P6_322, lies 55 meV per atom below the crystal."]}, "run_times": {"this_property": ["r²SCAN DFPT Raman tensors and χ⁽²⁾ with their ground state (10 atoms, 5×5×5 k-mesh, further k-points of its own for the field's response): 38 s on 16 vCPUs (AMD EPYC).", "r²SCAN+U DFPT Γ-point phonons, permittivity and Born charges with their ground state (10 atoms, 150 k-points, 6×6×6 k-mesh for the field's response in a reduced basis, 800-point k-mesh for the sum of the electric susceptibility): 3.6 min on 16 vCPUs (AMD EPYC).", "Together these used 68 vCPU-minutes."]}}